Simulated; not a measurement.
{"formula": "Ga2S3", "space_group": "R-3m", "property": "refractive index and optical absorption", "method": {"name": "r²SCAN+rVV10 by independent particles, moved to HSE06's gap, without excitons, local fields, phonons or spin–orbit coupling", "program": "dft", "known_error": "In our tests on 54 crystals with direct gaps over 1.2 eV, it missed the refractive index measured below the gap by 3% on average, while Abbe numbers were about a quarter too high, and absorption near the edge was often only half the measured."}, "notes": ["Local fields would lower the index and the absorption most for light polarised perpendicular to its layers. In our tests on four layered semiconductors, that index less the one within the layers was 0.2 to 0.6 too high, so a large birefringence may be half the real one, and a small one many times too small or of the wrong sign.", "The onsets share the error of HSE06's gap. In our tests on 150 semiconductors to which it gave 1 to 4 eV, HSE06 missed the measured gap by 0.3 eV on average, and was up to about 1 eV too narrow in ionic ones.", "Coordinates of k are in the reciprocal axes of the conventional cell."], "caution": "Some of these results are doubtful; see the notes after them.", "structure": {"cell": {"a": 3.527, "c": 26.259}, "sites": [["Ga", "6c", 0, 0, 0.3979], ["S", "3a", 0, 0, 0], ["S", "6c", 0, 0, 0.2256]], "relaxed_in": "r²SCAN+rVV10", "starting_structure": "a calculated one from the Materials Cloud three-dimensional crystals database, as copied in the data set Massive Atomic Diversity"}, "values": {"refractive_index_at_long_wavelengths": 2.92, "electronic_permittivity": 8.5, "refractive_index_at_589_nm": 3.01, "refractive_index_at_589_nm_by_polarisation": {"across c": 3.04, "along c": 2.94}, "birefringence_at_long_wavelengths": 0.013, "birefringence_at_589_nm": 0.097, "abbe_number": null, "onset_of_direct_absorption_at_1_per_μm_eV": 1.5, "onset_above_band_gap_eV": 0.49, "onset_of_direct_absorption_at_10_per_μm_eV": 1.99, "direct_absorption_at_589_nm_per_μm": 11, "efficiency_of_an_ideal_solar_cell_0.5_μm_thick_by_direct_absorption_percent": 19.1}, "measured": ["Measured on Ga2S3 (γ, F-43m): electronic permittivity 5.8 (298 K, infrared reflectivity).", "Measured on Ga2S3 (β, monoclinic, Cc): size of the birefringence 0.0239 (single crystal)."], "ground_state": {"method": "r²SCAN+rVV10", "program": "dft", "energy_above_hull_meV_per_atom": 145, "magnetic_order": "none"}, "notes_on_the_results": {"notes": ["Every transition is moved up by 0.49 eV, which makes the least direct gap 1.44 eV, as in HSE06. The band gap in HSE06 is 1.01 eV, and without phonons nothing is absorbed between the two.", "The transition across r²SCAN+rVV10's least direct gap, at the zone-boundary point k = (0.5, 0, 0.5), is weak: its Kane energy 2|p|²/m is 0.37 eV, as a mean over polarisations (0.55 across c and 0.00 along c). The first transition at that point whose mean Kane energy is 1 eV or more lies 0.15 eV higher.", "Some polarisation reaches 1 per μm at 1.47 eV, and at 1.57 eV all of them do, a spread of 0.10 eV. By axis, it is first reached at 1.47 eV across c and 1.57 eV along c.", "Up to 8 eV, the mean ε₂, smoothed, has peaks of 2.9 at 2.0 eV, 10 at 4.7 eV, 13 at 6.0 eV and 11 at 7.3 eV.", "Light of 589 nm lies above the direct gap, so the index there is the real part of a complex one, which we haven't tested and which can change fast with the wavelength. The mean index doesn't rise from 656 nm to 486, where it is 3.19 and 3.01, so it has no Abbe number.", "Sunlight (AM1.5G) offers 47.4 mA/cm² above the band gap of 1.01 eV, of which a film 500 nm thick on a mirror, with no reflection at its front, absorbs 29.2. With only the radiative loss of a perfect absorber with that gap, a film's efficiency would be 19.1%. That counts only direct absorption. With so indirect a gap a real film also absorbs with a phonon's help, as silicon does, and could be far more efficient.", "The remaining notes are on the crystal's structure and ground state.", "The crystal lies 145 meV per atom above another structure of this formula, a measured one (COD 8101056) in space group Cc.", "At its size, the gap in r²SCAN+rVV10 is typically 20 to 40% too narrow, by our tests, and can be under half the real one."]}, "run_times": {"this_property": ["HSE06 single point with band energies (5 atoms, 169 k-points, bands at 2 k-points): 30 s on 16 vCPUs (Intel Xeon).", "r²SCAN+rVV10 single point with independent-particle optics, 2 runs (5 atoms, 432 k-points): 5 s (1 k-point for the optics, 8 empty bands) and 3.4 min (20 empty bands) on 4 vCPUs (AMD EPYC).", "Together these used 22 vCPU-minutes."]}}